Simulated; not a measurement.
{"formula": "NaYRuH6", "space_group": "F-43m", "property": "band gap", "method": {"name": "HSE06, without phonons or spin–orbit coupling, but for the values that name the coupling", "program": "dft", "known_error": "In our tests on 13 compounds of Ru, Rh or Os without moments, to which it gave under 2.3 eV, HSE06's gap was always wider than the measured one, by 0.35 eV on average."}, "notes": ["If this gap lies between the filled and the empty d levels of Ru, excitations within that shell can absorb light far below it.", "HSE06's band edges were sought on its k-mesh, at points where the ground state's bands lie at or near their edges, and where its own levels pointed to a narrower gap. So a place that symmetry doesn't fix is usually taken from those bands, and is only rough.", "Coordinates of k are in the reciprocal axes of the conventional cell."], "structure": {"cell": {"a": 6.994}, "sites": [["Na", "4a", 0, 0, 0], ["Y", "4b", 0.5, 0.5, 0.5], ["Ru", "4c", 0.25, 0.25, 0.25], ["H", "24g", 0.0075, 0.25, 0.25]], "relaxed_in": "r²SCAN", "starting_structure": "a calculated one, made by putting other elements into a structure from the Materials Project or the Crystallography Open Database and relaxing it with the learned potential PET-OMat"}, "values": {"band_gap_eV": 3.95, "gap_type": "indirect", "valence_top_at": "near k = (0.73, 0.73, 0)", "conduction_bottom_at": "X", "least_direct_gap_eV": 4.0, "least_direct_gap_at": "X", "band_gap_with_spin_orbit_eV": 3.87}, "ground_state": {"method": "r²SCAN", "program": "dft", "energy_above_hull_meV_per_atom": 0, "band_gap_eV": 2.93, "magnetic_order": "none"}, "notes_on_the_results": {"notes": ["The gap with spin–orbit coupling is HSE06's, less the 0.08 eV that the coupling takes from the gap in r²SCAN on this structure."]}, "run_times": {"this_property": ["HSE06 single point with band energies (9 atoms, 5×5×5 k-mesh, bands at 4 k-points): 11 s on 16 vCPUs (AMD EPYC).", "r²SCAN+SOC single point with band energies (9 atoms, 5×5×5 k-mesh, with a search for the band edges over many further k-points): 7 s on 16 vCPUs (AMD EPYC).", "Together these used 4.8 vCPU-minutes.", "Of these, the runs added for a study of the band edges with spin–orbit coupling (methods run: r²SCAN+SOC) used 1.9 vCPU-minutes.", "A calculation may also rest on runs that weren't added for it."]}}